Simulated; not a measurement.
{"formula": "CaRhGa3", "space_group": "I4mm", "property": "Bader charges", "method": {"name": "r²SCAN, with Bader's analysis of the density", "program": "our DFT code", "known_error": "In our tests on over 100 crystals, our DFT code's and VASP's mean charges of an element differed by 0.01 e in the median, and by about 0.3 e at most, in perchlorates, where our DFT code's match a calculation with all the electrons."}, "notes": ["Sites are numbered by element in the order of the structure's list, and are given only where an element's atoms differ by 0.05 e or more.", "A Bader charge is not an oxidation state: in a salt it's usually smaller, and in an alloy it also counts how the atoms share the space.", "Our own script averages the atoms' charges, and gives any maximum of the density on a bond between two like atoms of a non-metal or metalloid to those atoms.", "Electrons between the atoms, as in an electride, count as an atom's unless the density has a maximum there."], "structure": {"cell": {"a": 4.227, "c": 10.659}, "sites": [["Ca", "2a", 0, 0, 0], ["Rh", "2a", 0, 0, 0.3716], ["Ga", "2a", 0, 0, 0.5985], ["Ga", "4b", 0, 0.5, 0.2523]], "relaxed_in": "r²SCAN", "starting_structure": "a calculated one from the Alexandria database"}, "values": {"mean_charges_e": {"Ca": 1.42, "Rh": -1.16, "Ga": -0.08}, "charges_of_unlike_sites_e": {"Ga1": -0.42, "Ga2": 0.08}, "mean_basin_volumes_Å3": {"Ca": 14.2, "Rh": 23.9, "Ga": 19.1}}, "ground_state": {"method": "r²SCAN", "program": "our DFT code", "energy_above_hull_meV_per_atom": 76, "magnetic_order": "none"}, "run_times": {"this_property": ["Our DFT code, r²SCAN single point with Bader charges (5 atoms, 864 k-points): 16 s on 4 vCPUs (Intel Xeon)."]}}